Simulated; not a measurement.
{"material": "amorphous Ta₀.₇Ga₀.₃O₂.₂ on Si", "family": "amorphous insulators on silicon, germanium and other cubic channels", "design": {"channel": "Si", "host": "Ta", "guest": "Ga", "share": 0.3, "nitrogen": 0}, "what": "one cell of amorphous Ta₀.₇Ga₀.₃O₂.₂", "formula": "Ga9Ta21O66", "method": "Quenched from the melt with the learned potential PET-MAD, which also gave the vibrations, and relaxed with its cell in r²SCAN (our DFT code). The gap with vibrations is from one snapshot, so its difference from the gap at rest is noisy. A gap is at Γ. It passes over one filled level for every 20 anions, and up to as many empty ones that are spread over fewer than ten atoms. The optical permittivity is from r²SCAN in VASP.", "check_against_measurements": {"summary": "This method failed its check, against internal photoemission from one group on 12 channels and photoemission from seven groups on silicon. Between channels, a change in the insulator's conduction edge over the channel's valence edge was 0.68 eV off (root mean square), where 0.5 was allowed and predicting no change gives 0.70. A change of insulator was 0.69 eV off for electrons, against 0.64, and 0.87 for holes, against 0.92. Without silica, both were about twice as far off as predicting no change. Against internal photoemission, the conduction edges of insulators other than silica lay 0.5 eV too low on silicon, on average, and 0.5 eV too high on germanium. Barriers for holes were 0.7 eV too high on average, and Al₂O₃'s and HfO₂'s on silicon 0.9 to 2.3 eV too high. Nine of the alloy channels weren't compared, SiGe among them. The channel's gap, which the barrier for electrons subtracts, is unchecked, as are the density, the permittivity and the bonds.", "properties": {}}, "caveats": ["By our own rule, a cell is partly crystallised if its cations' strongest Bragg peak is over half a perfect crystal's. Glassy ones have 0.15 to 0.4 of it, and some lie between.", "The hybrid's gaps of these glasses can miss those of real films by about 2 eV either way. Silica's is 9.9 eV against a measured 8.9 (Afanas'ev and Stesmans, 2000)."], "quench_ps": 14.1, "partly_crystallised": false, "density_g_cm3": 6.251, "optical_permittivity_zz": 3.543, "gap_ev": {"r2scan": 4.159, "hse06": 5.264, "dielectric_dependent_pbe0": 6.341, "dielectric_dependent_pbe0_with_vibrations": 6.365}, "cations": {"Ga": {"anions_around": 4.667, "median_bond_angstrom": 1.909}, "Ta": {"anions_around": 5.619, "median_bond_angstrom": 1.957}}, "largest_force_left_ev_angstrom": 0.038, "structure_from_learned_potential": {"lattice_angstrom": [[11.348, 0.0, 0.0], [0.0, 11.348, 0.0], [0.0, 0.0, 11.348]], "sites_fractional": [["O", 0.7269, 0.737, 0.0319], ["O", 0.1948, 0.0462, 0.3822], ["Ga", 0.2223, 0.3557, 0.0788], ["Ga", 0.3612, 0.0144, 0.3877], ["O", 0.6442, 0.4535, 0.3961], ["O", 0.6221, 0.0012, 0.9444], ["O", 0.665, 0.5245, 0.1645], ["O", 0.1973, 0.8279, 0.9737], ["Ta", 0.7389, 0.0638, 0.83], ["Ga", 0.5294, 0.4281, 0.1208], ["O", 0.8204, 0.1406, 0.7043], ["Ta", 0.76, 0.5316, 0.303], ["O", 0.1466, 0.9319, 0.191], ["Ga", 0.4353, 0.0914, 0.6676], ["O", 0.4399, 0.3939, 0.8543], ["O", 0.0585, 0.9867, 0.6025], ["Ta", 0.5541, 0.5281, 0.5336], ["O", 0.5583, 0.7609, 0.2235], ["O", 0.6817, 0.3327, 0.5721], ["O", 0.1968, 0.1734, 0.6978], ["Ta", 0.8256, 0.2916, 0.63], ["O", 0.3908, 0.1634, 0.8127], ["O", 0.8845, 0.2026, 0.4871], ["Ta", 0.2997, 0.9129, 0.0862], ["Ta", 0.2134, 0.1445, 0.864], ["O", 0.1247, 0.2448, 0.4837], ["Ga", 0.9612, 0.2599, 0.1206], ["O", 0.4602, 0.8925, 0.4069], ["O", 0.5785, 0.7256, 0.8075], ["O", 0.9468, 0.3954, 0.5743], ["O", 0.436, 0.1613, 0.3622], ["O", 0.0878, 0.4616, 0.3479], ["Ga", 0.1082, 0.0996, 0.2451], ["Ta", 0.711, 0.7464, 0.6776], ["Ta", 0.5946, 0.8057, 0.3764], ["O", 0.0627, 0.3877, 0.1146], ["O", 0.4623, 0.3888, 0.5001], ["Ta", 0.0703, 0.5408, 0.2025], ["O", 0.494, 0.1463, 0.057], ["O", 0.0018, 0.8066, 0.4436], ["Ta", 0.4805, 0.5532, 0.8417], ["Ta", 0.7732, 0.4262, 0.9291], ["Ta", 0.8913, 0.7105, 0.0413], ["Ta", 0.8092, 0.054, 0.3954], ["O", 0.6904, 0.5899, 0.6205], ["O", 0.7084, 0.9076, 0.769], ["O", 0.2395, 0.2207, 0.1914], ["O", 0.315, 0.7486, 0.1424], ["O", 0.9523, 0.006, 0.3158], ["O", 0.619, 0.3484, 0.0036], ["O", 0.4381, 0.8616, 0.9919], ["O", 0.8235, 0.9789, 0.535], ["O", 0.702, 0.9356, 0.3406], ["O", 0.0279, 0.1114, 0.0945], ["Ta", 0.4071, 0.1941, 0.1917], ["Ga", 0.5991, 0.6711, 0.1017], ["O", 0.0812, 0.0499, 0.859], ["O", 0.4639, 0.5555, 0.6775], ["Ta", 0.5022, 0.2496, 0.9226], ["O", 0.49, 0.571, 0.0357], ["O", 0.6266, 0.1958, 0.8274], ["O", 0.5121, 0.3219, 0.2509], ["O", 0.9082, 0.8001, 0.1906], ["O", 0.8632, 0.4076, 0.3424], ["O", 0.8268, 0.3636, 0.7885], ["O", 0.9035, 0.5761, 0.1883], ["O", 0.3246, 0.623, 0.8877], ["O", 0.1855, 0.2858, 0.9356], ["O", 0.279, 0.0498, 0.9897], ["O", 0.8405, 0.3238, 0.0433], ["O", 0.065, 0.6437, 0.0405], ["O", 0.648, 0.8156, 0.5512], ["O", 0.8737, 0.7678, 0.6694], ["O", 0.3892, 0.3349, 0.0695], ["O", 0.3246, 0.0434, 0.5569], ["Ta", 0.5412, 0.8836, 0.8662], ["Ta", 0.9956, 0.336, 0.4216], ["O", 0.232, 0.5209, 0.1215], ["O", 0.0015, 0.2291, 0.2803], ["O", 0.5128, 0.6542, 0.4455], ["Ta", 0.2355, 0.6711, 0.02], ["O", 0.7414, 0.6779, 0.3669], ["Ta", 0.1631, 0.0995, 0.553], ["Ta", 0.5625, 0.2639, 0.4407], ["O", 0.5372, 0.1595, 0.5671], ["Ga", 0.9436, 0.877, 0.575], ["O", 0.4643, 0.9516, 0.7428], ["O", 0.112, 0.6931, 0.2669], ["O", 0.3702, 0.0162, 0.2097], ["O", 0.692, 0.1783, 0.3697], ["Ga", 0.9883, 0.9999, 0.9782], ["O", 0.643, 0.5157, 0.861], ["O", 0.9434, 0.8444, 0.9642], ["O", 0.8621, 0.5628, 0.9503], ["Ta", 0.0311, 0.8393, 0.2872], ["O", 0.8487, 0.0749, 0.9431]]}, "structure_after_r2scan": {"lattice_angstrom": [[11.4, 0.018, 0.202], [0.018, 11.082, 0.071], [0.202, 0.071, 11.533]], "sites_fractional": [["O", 0.7306, 0.7424, 0.031], ["O", 0.1885, 0.0474, 0.3846], ["Ga", 0.2239, 0.3502, 0.0769], ["Ga", 0.3571, 0.0028, 0.3863], ["O", 0.6459, 0.4399, 0.3981], ["O", 0.5823, 0.0573, 0.8935], ["O", 0.6574, 0.529, 0.1716], ["O", 0.2059, 0.8316, 0.9805], ["Ta", 0.7434, 0.0798, 0.821], ["Ga", 0.5259, 0.4321, 0.1245], ["O", 0.8267, 0.1517, 0.6978], ["Ta", 0.7547, 0.5254, 0.3013], ["O", 0.151, 0.9316, 0.195], ["Ga", 0.4043, 0.0977, 0.6658], ["O", 0.4575, 0.3883, 0.8671], ["O", 0.0566, 0.981, 0.6058], ["Ta", 0.5589, 0.5159, 0.5467], ["O", 0.566, 0.7624, 0.2287], ["O", 0.6658, 0.3489, 0.5901], ["O", 0.2363, 0.1514, 0.6934], ["Ta", 0.8173, 0.3122, 0.6258], ["O", 0.404, 0.1737, 0.8231], ["O", 0.8715, 0.2122, 0.4849], ["Ta", 0.3069, 0.9095, 0.0903], ["Ta", 0.2282, 0.1456, 0.8682], ["O", 0.1091, 0.2435, 0.5002], ["Ga", 0.9579, 0.2545, 0.1198], ["O", 0.462, 0.8839, 0.4066], ["O", 0.5691, 0.7335, 0.804], ["O", 0.9275, 0.4181, 0.5502], ["O", 0.4293, 0.1577, 0.3637], ["O", 0.0909, 0.4567, 0.3427], ["Ga", 0.11, 0.0974, 0.2411], ["Ta", 0.7071, 0.7456, 0.6793], ["Ta", 0.5983, 0.7988, 0.3809], ["O", 0.0613, 0.3826, 0.1108], ["O", 0.4541, 0.3898, 0.5036], ["Ta", 0.0639, 0.5345, 0.1992], ["O", 0.5136, 0.1429, 0.0787], ["O", 0.9992, 0.8002, 0.4392], ["Ta", 0.486, 0.5492, 0.849], ["Ta", 0.7727, 0.4149, 0.9215], ["Ta", 0.8917, 0.7055, 0.0383], ["Ta", 0.8073, 0.0549, 0.3994], ["O", 0.696, 0.5889, 0.6225], ["O", 0.6946, 0.9175, 0.7746], ["O", 0.236, 0.2154, 0.1894], ["O", 0.3214, 0.7445, 0.1399], ["O", 0.9478, 0.0032, 0.3175], ["O", 0.6217, 0.3513, 0.0184], ["O", 0.4537, 0.8733, 0.9962], ["O", 0.8253, 0.9799, 0.5373], ["O", 0.7049, 0.9343, 0.348], ["O", 0.0229, 0.103, 0.0927], ["Ta", 0.4061, 0.1922, 0.1954], ["Ga", 0.6001, 0.6783, 0.1012], ["O", 0.0919, 0.0559, 0.8595], ["O", 0.4692, 0.5498, 0.6862], ["Ta", 0.5228, 0.2346, 0.933], ["O", 0.4919, 0.5776, 0.0365], ["O", 0.6721, 0.2439, 0.8459], ["O", 0.4992, 0.3277, 0.2562], ["O", 0.9121, 0.8038, 0.182], ["O", 0.8675, 0.4013, 0.321], ["O", 0.8453, 0.3811, 0.7753], ["O", 0.9007, 0.5781, 0.1822], ["O", 0.3247, 0.6173, 0.8914], ["O", 0.1923, 0.2911, 0.9315], ["O", 0.2869, 0.0572, 0.9965], ["O", 0.8456, 0.3097, 0.0293], ["O", 0.068, 0.6362, 0.0352], ["O", 0.6491, 0.8181, 0.5546], ["O", 0.869, 0.7703, 0.6749], ["O", 0.3921, 0.3268, 0.0701], ["O", 0.3209, 0.0234, 0.5449], ["Ta", 0.5275, 0.8975, 0.8504], ["Ta", 0.9908, 0.3341, 0.4156], ["O", 0.2324, 0.5154, 0.1242], ["O", 0.0025, 0.2243, 0.2786], ["O", 0.5254, 0.6467, 0.456], ["Ta", 0.2365, 0.666, 0.0215], ["O", 0.7469, 0.6735, 0.3669], ["Ta", 0.1627, 0.0918, 0.5511], ["Ta", 0.5478, 0.2606, 0.4388], ["O", 0.5202, 0.1613, 0.571], ["Ga", 0.9433, 0.8706, 0.5711], ["O", 0.4242, 0.9485, 0.7455], ["O", 0.1106, 0.6902, 0.2547], ["O", 0.3686, 0.0108, 0.2158], ["O", 0.6834, 0.1783, 0.3781], ["Ga", 0.9903, 0.9979, 0.9715], ["O", 0.6498, 0.5206, 0.8618], ["O", 0.9518, 0.8382, 0.9566], ["O", 0.8585, 0.5541, 0.9552], ["Ta", 0.0274, 0.8372, 0.2832], ["O", 0.8433, 0.059, 0.9356]]}, "run_times": ["r²SCAN and HSE06 on the channel's crystal in our DFT code (8 atoms): 26 s on 16 vCPUs (Intel Xeon).", "melt, quench and vibrations of the glass with PET-MAD, 6 runs (96 atoms): 1,334 to 1,470 s each on 4 vCPUs (AMD EPYC).", "r²SCAN relaxation of the glass in our DFT code, 6 runs (96 atoms): 262 to 1,346 s each on 16 vCPUs (Intel Xeon).", "levels of the glass in our DFT code, once with HSE06 and twice with dielectric-dependent PBE0, 6 runs (96 atoms): 199 to 404 s each on 16 vCPUs (AMD EPYC).", "melt and quench of the insulator on the channel with PET-MAD, 10 runs (219 atoms): 536 to 1,409 s each on 16 vCPUs (AMD EPYC, Intel Xeon).", "r²SCAN relaxation of the stack in our DFT code, 10 runs (219 atoms): 137 to 430 s each on 16 vCPUs (AMD EPYC, Intel Xeon)."]}